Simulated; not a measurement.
{"formula": "YIrGa4", "space_group": "Cmcm", "property": "Bader charges", "method": {"name": "r²SCAN, with Bader's analysis of the density", "program": "our DFT code", "known_error": "In our tests on over 100 crystals, our DFT code's and VASP's mean charges of an element differed by 0.01 e in the median, and by about 0.3 e at most, in perchlorates, where our DFT code's match a calculation with all the electrons."}, "notes": ["Sites are numbered by element in the order of the structure's list, and are given only where an element's atoms differ by 0.05 e or more.", "A Bader charge is not an oxidation state: in a salt it's usually smaller, and in an alloy it also counts how the atoms share the space.", "Our own script averages the atoms' charges, and gives any maximum of the density on a bond between two like atoms of a non-metal or metalloid to those atoms.", "Electrons between the atoms, as in an electride, count as an atom's unless the density has a maximum there.", "The values leave out spin–orbit coupling."], "values": {"mean_charges_e": {"Y": 1.67, "Ir": -1.6, "Ga": -0.02}, "charges_of_unlike_sites_e": {"Ga1": -0.39, "Ga2": -0.1, "Ga3": 0.2}, "mean_basin_volumes_Å3": {"Y": 15.6, "Ir": 22.8, "Ga": 17.3}}, "structure": {"cell": {"a": 4.217, "b": 15.465, "c": 6.6}, "sites": [["Y", "4c", 0, 0.3754, 0.25], ["Ir", "4c", 0, 0.7199, 0.25], ["Ga", "4a", 0, 0, 0], ["Ga", "4c", 0, 0.5625, 0.25], ["Ga", "8f", 0, 0.1808, 0.0493]], "relaxed_in": "r²SCAN", "starting_structure": "a calculated one from the Open Quantum Materials Database"}, "ground_state": {"method": "r²SCAN", "program": "our DFT code", "energy_above_hull_meV_per_atom": 63, "magnetic_order": "none"}, "run_times": {"this_property": ["Our DFT code, r²SCAN single point with Bader charges (12 atoms, 480 k-points): 16 s on 16 vCPUs (AMD EPYC)."]}}